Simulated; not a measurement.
{"formula": "MgCO3", "space_group": "R-3c", "property": "the elastic constants, and the bulk, shear and Young's moduli", "method": {"name": "small strains, starting from the crystal as relaxed in rev-vdW-DF2", "program": "VASP 6.6.1", "run_in": "rev-vdW-DF2", "as_run": ["VASP strained the relaxed crystal, in rev-vdW-DF2."], "by_quantity": ["bulk modulus: rev-vdW-DF2, Hill's mean"], "in_general": "The cell is strained slightly along each independent direction, its atoms are relaxed, and the elastic constants are read from the stresses, in the ground state's own method and magnetic order. The moduli are Hill's means for a dense polycrystal at 0 K. They say how a perfect crystal gives at first, and nothing of when it yields or breaks. Our DFT code, VASP or ABINIT gives the forces and stresses, and our own scripts fit the constants to them. Outside our DFT code they also relax the atoms, and they correct VASP's stress for its cutoff."}, "notes": ["VASP strained the relaxed crystal, in rev-vdW-DF2."], "values": {"bulk_modulus_in_GPa": 110, "shear_modulus_in_GPa": 68, "Young's_modulus_in_GPa": 168}, "structure": {"cell": {"a": 4.664, "c": 14.994}, "sites": [["Mg", "6b", 0, 0, 0], ["C", "6a", 0, 0, 0.25], ["O", "18e", 0.2774, 0, 0.25]], "relaxed_in": "rev-vdW-DF2", "starting_structure": "a measured one from the Crystallography Open Database"}, "notes_on_the_results": {"notes": ["Elastic constants in GPa (atoms relaxed under strains of about 1%, x along a and y in the plane of a and b): C₁₁ = 254, C₁₂ = 71.9, C₁₃ = 56.4, C₃₃ = 149, C₄₄ = 55.6, C₁₄ = 19.9.", "A polycrystal, by Hill's mean: bulk modulus 110 GPa, shear modulus 67.6 GPa, Young's modulus 168 GPa, Poisson's ratio 0.25."]}, "run_times": {"this_calculation": ["The learned potential PET-OMat, finite-difference Hessian to precondition DFT's relaxation, 4 runs (10 atoms): 8 to 10 s each on 4 vCPUs (AMD EPYC), summing to 36 s.", "VASP, rev-vdW-DF2 relaxation in a fixed cell for the elastic constants, 4 runs (10 atoms, 200 k-points): from 80 s (2 steps) to 2.0 min (3 steps) on 16 vCPUs, summing to 6.7 min.", "Together these used 1.8 vCPU-hours."]}}